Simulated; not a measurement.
{"formula": "CoCrS3", "space_group": "P2_1/m", "property": "Bader charges", "method": {"name": "r²SCAN, with Bader's analysis of the density", "program": "our DFT code", "known_error": "In our tests on over 100 crystals, our DFT code's and VASP's mean charges of an element differed by 0.01 e in the median, and by about 0.3 e at most, in perchlorates, where our DFT code's match a calculation with all the electrons."}, "notes": ["Sites are numbered by element in the order of the structure's list, and are given only where an element's atoms differ by 0.05 e or more.", "A Bader charge is not an oxidation state: in a salt it's usually smaller, and in an alloy it also counts how the atoms share the space.", "Our own script averages the atoms' charges, and gives any maximum of the density on a bond between two like atoms of a non-metal or metalloid to those atoms.", "The remaining notes are on the crystal's structure and ground state.", "r²SCAN can choose the wrong magnetic order, or give one to a crystal that really has none."], "caution": "The crystal's structure or ground state is in some doubt; see the notes after the results.", "structure": {"cell": {"a": 5.876, "b": 3.365, "c": 8.476, "beta": 103.63}, "sites": [["Co", "2e", 0.2352, 0.25, 0.4884], ["Cr", "2e", 0.3565, 0.25, 0.8368], ["S", "2e", 0.5393, 0.25, 0.3567], ["S", "2e", 0.7367, 0.25, 0.0016], ["S", "2e", 0.9747, 0.25, 0.6422]], "relaxed_in": "r²SCAN", "starting_structure": "a calculated one from the Alexandria database"}, "values": {"mean_charges_e": {"Co": 0.8, "Cr": 1.36, "S": -0.72}, "charges_of_unlike_sites_e": {"S1": -0.79, "S2": -0.79, "S3": -0.58}, "mean_basin_volumes_Å3": {"Co": 9.2, "Cr": 9.6, "S": 20.9}}, "ground_state": {"method": "r²SCAN", "program": "our DFT code", "energy_above_hull_meV_per_atom": 66, "magnetic_order": "ferromagnetic", "kind_of_order_is_decided_in_this_method": false}, "notes_on_the_results": {"notes": ["The remaining notes are on the crystal's structure and ground state.", "The magnetic order is undecided, since the lowest states are too close to rank with confidence.", "The gap depends on the order: in r²SCAN and on the same k-points, another state, with opposed spins and no net moment, has a gap that is 0.27 eV wider.", "Calculated moments can open a gap as narrow as this crystal's in one that is really a metal, as r²SCAN's do in TaSe₂, though a real gap may also be wider."]}, "run_times": {"this_property": ["Our DFT code, r²SCAN single point with Bader charges (10 atoms, 288 k-points, spin-polarised): 28 s on 16 vCPUs (AMD EPYC)."]}}